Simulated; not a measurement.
{"formula": "LiNb2OTe4Cl10", "space_group": "P1", "property": "magnetic ground state among collinear orders", "method": {"name": "r²SCAN+rVV10", "program": "dft", "known_error": "On oxides and halides that come out as metals without a U in our tests, it told rightly whether a magnet has a net moment or is an antiferromagnet in 25 of 44, and gave moments to 32 of 38 that have no magnetic order. Its competing phases and elements may have used any of our builds. Put on one zero, their energies agreed within 0.13 meV per atom in nine of ten, but about one magnetic run in fifty ended in another state."}, "notes": ["The values leave out spin–orbit coupling."], "caution": "Some of these results are doubtful; see the notes after them.", "values": {"magnetic_order": "none", "kind_of_order_is_decided_in_this_method": true, "net_moment_μB_per_formula_unit": 0.0}, "structure": {"cell": {"a": 6.207, "b": 8.907, "c": 9.21, "alpha": 79.2, "beta": 82.98, "gamma": 72.59}, "sites": [["Li", "1a", -0.1139, 0.057, -0.1329], ["Nb", "1a", 0.0885, 0.404, 0.7941], ["Nb", "1a", 0.1044, 0.6731, 0.064], ["O", "1a", 0.0988, 0.5382, 0.9213], ["Te", "1a", 0.4004, 0.1301, 0.2623], ["Te", "1a", 0.4772, 0.8455, 0.4488], ["Te", "1a", 0.6966, 0.2151, 0.407], ["Te", "1a", 0.7982, 0.9216, 0.578], ["Cl", "1a", 0.0431, 0.2032, 0.6465], ["Cl", "1a", 0.1227, 0.8561, 0.2186], ["Cl", "1a", 0.2333, 0.531, 0.5765], ["Cl", "1a", 0.2423, 0.8383, 0.8587], ["Cl", "1a", 0.4578, 0.2354, 0.8399], ["Cl", "1a", 0.4697, 0.5138, 0.1168], ["Cl", "1a", 0.7174, 0.5564, 0.735], ["Cl", "1a", 0.7326, 0.8376, 1.0045], ["Cl", "1a", 0.9449, 0.2406, 1.002], ["Cl", "1a", 0.9455, 0.5255, 0.2584]], "relaxed_in": "r²SCAN+rVV10", "starting_structure": "a calculated one from the Materials Project"}, "ground_state": {"method": "r²SCAN+rVV10", "program": "dft", "energy_above_hull_meV_per_atom": 28}, "notes_on_the_results": {"notes": ["The crystal's relaxation moved far from the starting structure.", "No lower state came from starting with parallel or opposed spins.", "The ground state's Fermi level lies about 0.3 eV above a gap of about 0.8 eV, with 1 electron between them for every 18 atoms.", "Spin–orbit coupling takes the ground state's density of states at the Fermi level from 0.22 to 0.30 per eV per atom."]}}